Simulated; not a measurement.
{"formula": "SrPtAl", "space_group": "P4/nmm", "property": "plasma frequency and Fermi velocity", "method": {"name": "r²SCAN", "program": "The DFT code and BoltzTraP2 26.3.1", "known_error": "In our tests on 28 metals, its plasma frequencies missed the measured ones by 13% in the median and were mostly too high, most of all in the magnets Fe and FeSn, at 1.7 and 2.6 times the measured."}, "notes": ["BoltzTraP2 interpolated the bands from 147 irreducible k-points. The sums over the Fermi surface are at 300 K, without spin–orbit coupling. The plasma frequency is Drude's, unscreened. All electrons are taken to have one mean free path λ, which isn't calculated. Correlations that make electrons heavier are left out."], "values": {"plasma_frequency_eV": 5.0, "rms_fermi_velocity_1e5_m_per_s": 6.14, "resistivity_times_mean_free_path_1e-16_ohm_m2": 13.0, "lowest_plasma_frequency_eV": 2.54, "highest_plasma_frequency_eV": 5.85, "resistivity_times_mean_free_path_along_best_axis_1e-16_ohm_m2": 9.64, "resistivity_times_mean_free_path_along_worst_axis_1e-16_ohm_m2": 42.8}, "structure": {"origin_choice": 2, "cell": {"a": 4.314, "c": 7.567}, "sites": [["Sr", "2c", 0.25, 0.25, 0.3421], ["Pt", "2c", 0.25, 0.25, 0.8213], ["Al", "2a", 0.75, 0.25, 0]], "relaxed_in": "r²SCAN", "starting_structure": "a calculated one from the Alexandria database"}, "ground_state": {"method": "r²SCAN", "program": "dft", "energy_above_hull_meV_per_atom": 0, "magnetic_order": "none"}, "notes_on_the_results": {"notes": ["The plasma frequency is 5.85 eV in the ab plane and 2.54 along c, with a root mean square of 5.00. On their own k-mesh, these sums have 0.60 states per eV and atom at the Fermi level.", "The resistivity times λ is 9.64 × 10⁻¹⁶ Ω m² in the ab plane and 42.8 along c, with a harmonic mean of 13.0."]}, "run_times": {"this_property": ["r²SCAN single point with band energies, 2 runs (6 atoms, 300 k-points): 17 s (bands at 65 k-points) and 19 s (bands at 147 k-points) on 4 vCPUs (AMD EPYC).", "r²SCAN single point with band energies (6 atoms, 300 k-points, bands at 320 k-points): 12 s on 16 vCPUs (AMD EPYC).", "BoltzTraP2, band interpolation and Boltzmann transport, 2 runs (6 atoms, 5 bands): 4 s (65 irreducible k-points) and 5 s (147 irreducible k-points) on 4 vCPUs (AMD EPYC).", "Together these used 6.2 vCPU-minutes."]}}